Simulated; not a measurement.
{"formula": "CuAlS2", "space_group": "I-42d", "property": "relaxed structure and ground state", "method": {"name": "r²SCAN", "program": "dft", "in_general": "The crystal is relaxed with density functional theory in a plane-wave PAW code, using r²SCAN, a meta-GGA functional, with spin. DFT starts from a learned potential's guess (PET-MAD or PET-OMat) where that lies near the starting structure, and from the starting structure too where the guess goes far. A few collinear magnetic orders are tried wherever a moment survives, and the relaxation keeps the starting symmetry unless such an order lowers it. All this is at 0 K, for perfectly ordered crystals, without zero-point energy, spin–orbit coupling, a Hubbard U or long-range dispersion forces."}, "values": {"volume_Å3_per_atom": 18.36, "density_g_per_cm3": 3.5, "formation_energy_eV_per_atom": -0.971, "cohesive_energy_eV_per_atom": 4.32, "band_gap_eV": 2.28, "least_direct_gap_eV": 2.28, "magnetic_order": "none"}, "structure": {"cell": {"a": 5.294, "c": 10.478}, "sites": [["Cu", "4a", 0, 0, 0], ["Al", "4b", 0, 0, 0.5], ["S", "8d", 0.2568, 0.25, 0.125]], "relaxed_in": "r²SCAN", "starting_structure": "a measured one from the Crystallography Open Database", "before_relaxation": {"space_group": "I-42d", "cell": {"a": 5.334, "c": 10.444}, "sites": [["Cu", "4a", 0, 0, 0], ["Al", "4b", 0, 0, 0.5], ["S", "8d", 0.268, 0.25, 0.125]]}}, "measured": ["Measured at an unlisted temperature: a = 5.334 Å and c = 10.444 Å (Brandt et al., Solid State Communications, 1973; COD 9009930). The relaxed volume is 1.2% smaller. In the measured cell, the relaxed fractional coordinates put every atom within 0.06 Å of its measured place."], "notes_on_the_results": {"notes": ["Relaxed CuAlS₂: space group I-42d, 8 atoms in the primitive cell, 18.36 Å³ per atom, 3.50 g/cm³", "Neighbours: Cu has 4 S at 2.31 Å [CuS₄ tetrahedron]. Al has 4 S at 2.26 Å [AlS₄ tetrahedron]. S has 2 Al at 2.26 Å and 2 Cu at 2.31 Å. The shortest Cu–Cu distance is 3.72 Å, Cu–Al 3.72 Å and Al–Al 3.72 Å.", "Formation energy: −0.971 eV per atom, from fcc Cu (space group Fm-3m), fcc Al (space group Fm-3m) and orthorhombic S₈ (space group Fddd).", "Magnetism: no moments survive from a start with parallel spins.", "Band gap (r²SCAN): 2.28 eV, direct, at Γ."]}, "run_times": {"this_calculation": ["r²SCAN single point, 2 runs (8 atoms): 5 s (245 k-points) and 14 s (75 k-points, spin-polarised) on 4 vCPUs.", "r²SCAN relaxation (8 atoms, 75 k-points, 4 steps): 14 s on 4 vCPUs (Intel Xeon).", "r²SCAN single point with band energies, 2 runs (8 atoms, 75 k-points): 14 s (bands at 61 k-points) and 14 s (bands at 11 k-points) on 4 vCPUs (Intel Xeon).", "Together these used 4.1 vCPU-minutes."]}}